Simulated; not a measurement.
{"formula": "Nb2Pd4Pt", "space_group": "C2/m", "property": "optical response and colour of a metal", "method": {"name": "r²SCAN", "program": "dft", "known_error": "In our tests on 21 metals, its reflectance near 633 nm missed the measured one by 4 percentage points in the median, but by 19 to 28 in copper, TiN and AuAl₂, and in an earlier test by 38 in VN."}, "notes": ["The spectrum is that of independent particles, without local fields or spin–orbit coupling. The free electrons' damping isn't calculated, but taken as 0.1 eV. The transitions between bands are smeared by 0.1 eV, and their lifetimes, which would smooth peaks and dips, are left out.", "A reflectance is a flat surface's at normal incidence, and the colour is that of its mirror reflection in daylight. They and ε are means over polarisations. The film is free-standing and has that mean ε, and the sunlight is AM1.5G. The sphere is far smaller than the wavelength, and a value for a range is a mean over photon energy.", "The lowest plasmon is taken as the first energy at which ε₁ rises through zero with an ε₂ under 2, or under 5 if that zero is sharp. The strongest peak of energy loss can lie far higher. Over 8 eV ε₁ often grazes zero, so the plasmon can be many eV wide, and another zero could have counted. Its energy hasn't been tested against measurement."], "values": {"unscreened_plasma_energy_of_free_electrons_eV": 3.39, "least_unscreened_plasma_energy_over_polarisations_eV": 2.77, "polarisation_of_plasmon_and_onset": "in the direction in which the crystal conducts best", "lowest_plasmon_eV": 22.27, "interband_onset_eV": null, "reflectance_percent": {"450 nm": 59, "550 nm": 55, "633 nm": 54, "650 nm": 55}, "permittivity_at_633_nm": {"ε1": 11, "ε2": 27}, "interband_ε2": {"0.5 eV": 53, "0.75 eV": 38, "1 eV": 30, "1.25 eV": 32, "1.5 eV": 29, "2 eV": 27, "3 eV": 31, "5 eV": 9.1}, "colour_CIELAB": {"L*": 79, "a*": 1, "b*": -3, "C*": 4}, "sunlight_absorbed_by_an_opaque_piece_percent": 42, "daylight_through_a_10_nm_film_percent": 15, "width_of_hyperbolic_range_eV": 0.0, "absorption_of_a_small_sphere_in_water_um2_per_um3": {"400 to 700 nm": 7.4, "700 to 1350 nm": 3.6}, "mean_interband_ε2_from_800_to_2500_nm": 35}, "structure": {"cell": {"a": 9.003, "b": 3.832, "c": 6.35, "beta": 96.39}, "sites": [["Nb", "4i", 0.4233, 0, 0.2728], ["Pd", "4i", 0.1382, 0, 0.4304], ["Pd", "4i", 0.286, 0, 0.8569], ["Pt", "2a", 0, 0, 0]], "relaxed_in": "r²SCAN", "starting_structure": "a calculated one from the Alexandria database"}, "ground_state": {"method": "r²SCAN", "program": "dft", "energy_above_hull_meV_per_atom": 63, "magnetic_order": "none"}, "notes_on_the_results": {"notes": ["The free electrons' plasma energy is 3.39 eV (4.0 along b, 3.2 nearly perpendicular to the ab plane and 2.8 at 6° from a). The plasmon is given for light polarised in the direction in which the crystal conducts best. That polarisation's ε₁ first rises through zero at 0.86 eV, but with an ε₂ of 37 that is too damped to count as a plasmon. The lowest zero that is sharp, or has little loss, is the plasmon at 22.27 eV.", "For light polarised in the direction in which the crystal conducts best, the ε₂ of the transitions between bands is already over 1 at 0.3 eV, the lowest energy that is looked at, so no onset is given. A clear window, in which it stays under 1 just above the plasmon, is looked for only where the plasmon lies under 5 eV.", "At 633 nm, depending on the polarisation, the reflectance runs from 52 to 57%, a contrast of 5 points.", "The absorption of a small sphere of it in water has no strong, clear peak between 0.5 and 5 eV, but rises to 53 μm² per μm³ by 5 eV. The sphere's plasmon needs ε₁ near −3.5 and a small ε₂.", "From 0.41 eV to 0.86 eV, ε₁ is negative for one polarisation and positive for another, and that is the widest of several such stretches. But to count as hyperbolic it has to be larger in size than ε₂ in both, and no such range is 0.05 eV wide. Within that stretch it comes nearest at 0.56 eV, where ε is −18 + 60i along b and 13 + 43i at 17° from a."]}, "run_times": {"this_property": ["r²SCAN single point with independent-particle optics (7 atoms, 576 k-points, 128 bands, k·p interpolation between the k-points): 2.5 min on 4 vCPUs (AMD EPYC)."]}}